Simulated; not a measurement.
{"formula": "PbTiO3", "space_group": "P4mm", "property": "a dopant's or impurity's charge states, levels and formation energy", "of": {"defect": "interstitial Na"}, "series": ["Guests between the atoms in PbTiO3 (P4mm)", "Na between the atoms in different crystals"], "results": {"r²SCAN": {"method": {"name": "r²SCAN supercell at one k-point, searched from several starting structures in PBEsol, corrected for its size, and set against HSE06's band edges, with the energies of the states that are stable or nearly so from a larger supercell of 115 atoms", "program": "VASP 6.6.1 for the supercells and the alignment of the band edges, and our DFT code for the host's permittivities, gap in HSE06 and competing phases, with our own scripts for the search, the relaxations and the size correction", "known_error": "As it's run here, against 10 measured levels of interstitials (all in Si or Ge), this method was 0.08 eV off on average, or 7% of the gap (18% at worst), where guessing mid-gap is 27% off. Any that it didn't find in the gap (2) count as at its edge. That passed our mark. The tests of the method as it's run here weren't blind: the calculation, and our rules for which values count, were refined after results on those cases had been seen, though nothing was fitted to them. Formation energies were checked only for 8 interstitial 3d metals in Si, and were 0.43 eV (16%) from measured ones on average, and mostly too low.", "formation_energies": "They are VASP's, all raised by 0.02 eV, which is our DFT code's difference from it on single points at a charge of +1, each with its own elements. That is because VASP's PAW files here are lighter."}, "values": {"host_band_gap_in_HSE06_eV": 3.06, "stable_charges": [1, 0], "transition_levels": [{"charges": "+1/0", "rests_on": "a hydrogen-like model with r²SCAN's band mass", "above_valence_band_eV": 3.04, "below_conduction_band_eV": 0.01, "kind": "shallow donor"}], "formation_energy_with_fermi_level_at_valence_band_top_eV": {"+1": 0.57, "0": 3.62}, "formation_energy_with_fermi_level_in_mid_gap_eV": 2.1, "growth_for_these_energies": {"favours_the_defect": "most", "chemical_potentials_from_elements_at_0_K_eV": {"Na": -1.66}, "in_equilibrium_with": ["elemental Pb", "solid PbO from the Materials Project", "solid Na₈Ti₅O₁₄ from the Materials Project"]}}, "bader_charges": {"method": "Bader's partition of r²SCAN's density in our DFT code, on VASP's structures and spins, in units of e. They are usually much smaller than formal charges.", "by_the_cell's_charge": {"+1": {"guest": 0.83, "nearest_neighbours": [{"element": "Pb", "count": 1, "mean_charge": 1.36, "in_the_perfect_crystal": 1.43}, {"element": "O", "count": 4, "mean_charge": -1.29, "in_the_perfect_crystal": -1.27}]}}}, "second_code": {"method": "Our DFT code repeated the stable states in r²SCAN as single points on VASP's structures and spins, with its own PAW files and its own energies of the elements. It then searched each for a lower electronic state, with the spin free and the atoms held. The structures, the band edges, any change in a larger supercell and any hydrogen-like estimate are taken from the first calculation, so those aren't checked.", "formation_energy_from_the_elements_in_mid_gap": {"VASP_eV": 0.43, "dft_eV": 0.44, "difference_as_percent": 4.0}, "search_by_charge": {"+1": "It found no state more than 0.05 eV lower."}}}, "HSE06": {"method": {"name": "HSE06 supercell at one k-point, with the atoms relaxed from where r²SCAN left them after a search in PBEsol, and corrected for its size, with r²SCAN's changes of energy in a larger supercell of 115 atoms", "program": "Our DFT code, after the semilocal runs in VASP 6.6.1, with our own scripts for the search, the relaxations and the size correction", "known_error": "As it's run here, against 9 measured levels of interstitials (all in Si or Ge), this method was 0.13 eV off on average, or 12% of the gap (28% at worst), where guessing mid-gap is 26% off. Any that it didn't find in the gap (2) count as at its edge. That missed our pass mark, since it lacked over a fifth of the levels. It gave no value for 1 more. The tests of the method as it's run here weren't blind: the calculation, and our rules for which values count, were refined after results on those cases had been seen, though nothing was fitted to them."}, "values": {"host_band_gap_eV": 3.12, "stable_charges": [1, 0], "transition_levels": [{"charges": "+1/0", "rests_on": "a hydrogen-like model with r²SCAN's band mass", "above_valence_band_eV": 3.1, "below_conduction_band_eV": 0.01, "kind": "shallow donor"}]}}, "DD-RSH-CAM": {"method": {"name": "DD-RSH-CAM supercell at one k-point, with the atoms relaxed from where r²SCAN left them after a search in PBEsol, and corrected for its size, with r²SCAN's changes of energy in a larger supercell of 115 atoms", "program": "Our DFT code, after the semilocal runs in VASP 6.6.1, with our own scripts for the search, the relaxations and the size correction", "known_error": "As it's run here, against 9 measured levels of interstitials (all in Si or Ge), this method was 0.23 eV off on average, or 20% of the gap (54% at worst), and mostly too high, where guessing mid-gap is 26% off. Any that it didn't find in the gap (2) count as at its edge. That missed our pass mark, since it lacked over a fifth of the levels. It gave no value for 1 more. The tests of the method as it's run here weren't blind: the calculation, and our rules for which values count, were refined after results on those cases had been seen, though nothing was fitted to them."}, "values": {"host_band_gap_eV": 3.86, "stable_charges": [1, 0], "transition_levels": [{"charges": "+1/0", "rests_on": "a hydrogen-like model with r²SCAN's band mass", "above_valence_band_eV": 3.85, "below_conduction_band_eV": 0.01, "kind": "shallow donor"}]}}}, "agreement": "The functionals r²SCAN, HSE06 and DD-RSH-CAM agree that this defect can turn positive (a donor level), and that it is stable at a charge of +1 and 0. A level counts here however deep it is, and needn't dope the crystal. The one level that can be compared is (+1/0): r²SCAN, HSE06 and DD-RSH-CAM make it shallow by the same hydrogen-like model, and differ by 1% of the gap. These results aren't independent: the hybrids start from r²SCAN's structures and spins, or from each other's, and try no other charge, and r²SCAN takes HSE06's band edges.", "formation_energy_from_the_elements_in_mid_gap": {"about": "The guest comes from its element at 0 K, and any atom that it replaces returns to its own, so no compound limits their chemical potentials. The Fermi level is in the middle of HSE06's gap, and each method has its own lowest charge there. The elements have r²SCAN's structures and magnetic orders in each method, but for weak moments and moves worth under 0.05 eV, and any change that r²SCAN found in a larger supercell is added in each. Unless it's noted otherwise, the r²SCAN and rev-vdW-DF2 values are VASP's, shifted by our DFT code's difference from it on single points in r²SCAN. The HSE06 value comes from the same code and supercells as its levels, with no dispersion forces. The rev-vdW-DF2 value comes from single points in VASP on r²SCAN's structures and spins, at each charge within 0.5 eV of the lowest in r²SCAN. HSE06's and rev-vdW-DF2's formation energies haven't been checked against measurements.", "r²SCAN": {"program": "VASP, shifted towards our DFT code", "charge": 1, "energy_eV": 0.44}, "HSE06": {"program": "our DFT code", "charge": 1, "energy_eV": 0.58, "by_charge_with_fermi_level_at_valence_band_top_eV": {"+1": -0.98}}, "rev-vdW-DF2": {"program": "VASP, shifted towards our DFT code", "charge": 1, "energy_eV": 0.64}, "agreement": {"on_the_sign": "they agree", "spread_eV": 0.2, "spread_as_percent_of_the_mean_size": 36}}, "explaining_quantities": {"about": "These are for the first supercell, and the charges that came out stable, except those whose energy is only an estimate. Each functional relaxes from the last one's structure, and stops once it's predicted to gain under 8 meV more (16 in r²SCAN, after its first step), so distances may be a few hundredths of an Å off its own minimum, or still the last one's. One k-point can split bonds that should be equal, by as much as 6% for a soft centre in a narrow gap, and so a splitting of that size doesn't show a real distortion. A guest's move off its site may be false too. Orbitals are Kohn–Sham ones at the supercell's one k-point, which misses the band edges, and count from that functional's own valence-band top with no correction for the cell's charge, so they aren't transition levels. The nearest atoms needn't all be bonded.", "host_band_edges_on_r²SCAN's_structure_with_the_mean_potentials_aligned": {"r²SCAN": {"valence_band_top_eV": 0.0, "conduction_band_bottom_eV": 2.14}, "HSE06": {"valence_band_top_eV": -0.37, "conduction_band_bottom_eV": 2.69}}, "host_static_permittivity_in_r²SCAN_principal_values": [16.8, 52.2, 52.2], "r²SCAN": {"moments_and_shares": "within VASP's atomic spheres", "by_charge": {"+1": {"nearest_atoms_Å": {"O": [2.19, 2.2, 2.21, 2.21], "Pb": [2.52]}, "largest_move_of_a_host_atom_Å": 0.56, "the_cell's_moment_μB": 0, "highest_filled_orbital": {"eV": -0.44, "percent_on_the_guest": 0}, "lowest_empty_orbital": {"eV": 2.12, "percent_on_the_guest": 0}}}}, "HSE06": {"moments_and_shares": "Hirshfeld's and Voronoi's, in our DFT code", "by_charge": {"+1": {"nearest_atoms_Å": {"O": [2.2, 2.21, 2.21, 2.22], "Pb": [2.53]}, "largest_move_of_a_host_atom_Å": 0.56, "the_cell's_moment_μB": 0, "highest_filled_orbital": {"eV": -0.46, "percent_on_the_guest": 2}, "lowest_empty_orbital": {"eV": 3.13, "percent_on_the_guest": 0}}}}, "DD-RSH-CAM": {"moments_and_shares": "Hirshfeld's and Voronoi's, in our DFT code", "by_charge": {"+1": {"nearest_atoms_Å": {"O": [2.2, 2.2, 2.21, 2.21], "Pb": [2.54]}, "largest_move_of_a_host_atom_Å": 0.55, "the_cell's_moment_μB": 0, "highest_filled_orbital": {"eV": -0.45, "percent_on_the_guest": 2}, "lowest_empty_orbital": {"eV": 3.87, "percent_on_the_guest": 0}}}}}, "structure": {"host": {"relaxed_in": "r²SCAN", "relaxed_by": "our DFT code", "cell": {"a": 3.842, "c": 4.483}, "sites": [["Pb", "1a", 0, 0, 0], ["Ti", "1b", 0.5, 0.5, 0.4515], ["O", "1b", 0.5, 0.5, 0.8398], ["O", "2c", 0.5, 0, 0.3487]], "starting_structure": "a measured one from the Crystallography Open Database"}, "defect_in_r²SCAN": {"supercell_vectors_Å": [[7.685, -3.842, 4.483], [3.842, 7.685, -4.483], [-3.842, 7.685, 4.483]], "the_16_nearest_atoms_from_the_guest_by_charge_Å": {"+1": [["O", -1.91, 0.02, -1.07], ["O", 1.93, 0.0, -1.05], ["O", 0.03, -1.95, -1.04], ["O", 0.02, 1.93, -1.08], ["Pb", 0.0, -0.03, 2.52], ["Ti", -1.92, -1.94, -0.63], ["Ti", -1.93, 1.95, -0.59], ["Ti", 1.95, -1.94, -0.57], ["Ti", 1.96, 1.95, -0.56], ["O", -1.82, 1.85, 1.16], ["O", -1.84, -1.85, 1.13], ["Pb", 0.03, 0.1, -2.85], ["O", 1.86, -1.84, 1.19], ["O", 1.86, 1.84, 1.19], ["O", -1.85, -1.89, -3.08], ["Pb", 0.02, 3.73, 1.98]]}}}, "notes": {"on all the methods": ["Charges from +1 to −1 were calculated, in a supercell of 60 atoms whose images lie 9.7 Å apart. There, at one mean-value k-point, away from Γ, VASP relaxed 22 defect structures with PBEsol, and then, with r²SCAN, the best at each charge that the defect held. A relaxation stops, often at its first step in the second functional, once it is predicted to gain under 4 meV more in the first or 8 meV in the second (16 after its first step), and that gain is counted. One that runs out of steps may have up to 50 meV left. The size correction (after Kumagai and Oba) uses a static permittivity of 17 to 52 by axis. Of the structures in PBEsol, 12 began from random places, at a charge of +1. Where PBEsol left other forms near the best there, the lowest few were relaxed in r²SCAN too. That stage found no clearly lower state that is counted.", "Only its likeliest places and some random ones were calculated, so a lower one may have been missed.", "A guest that takes a host atom's site, and leaves that atom between the others, can count as this defect too, but the search often misses such forms. The values aren't compared with those of the two as separate defects, which may cost less.", "Only the nearest neighbours are listed, so longer bonds may be left out.", "Every value leaves out spin–orbit coupling, which in r²SCAN narrows the host's gap by 0.02 eV (1%).", "The host was relaxed with its symmetry kept. On a coarser k-mesh that both codes took, VASP's gap with the supercell's PAW files differs from our DFT code's in HSE06 by −0.065 eV (−2.1%), and in DD-RSH-CAM by −0.062 eV (−1.7%). The conduction-band bottom is set by our DFT code's gap, so depths below it from VASP's cells would change by as much against VASP's own.", "DD-RSH-CAM's share of exact exchange comes from the electronic permittivity in r²SCAN, and wasn't made self-consistent. Fitted to the screening in the random-phase approximation on r²SCAN's bands, its inverse range is 1.40 Å⁻¹.", "The search can still miss a lower structure. In 91 settled defects of a random sample, twelve further random starting structures at each charge that they held lowered the least energy at some Fermi level by over 0.1 eV in 11, in r²SCAN's first supercell. The median of those falls was 0.4 eV (17% of the gap), and the largest 1.9 eV. Counting unstable charges too, 27 of 424 states fell by over 0.1 eV. This record's values include no such further random structures.", "To scale any error here, 0.1 eV is 3.3% of this crystal's gap in HSE06. The tests and other runs of ours that the methods' notes cite mostly used earlier builds of the programs."], "on r²SCAN": ["Aligned by the mean electrostatic potential, HSE06's valence-band top lies 0.37 eV below r²SCAN's, and its conduction-band bottom 0.55 eV above r²SCAN's, whose gap is 2.14 eV with the supercell's settings. Unless it is said below, a deep level stays put while those edges move, so its depth changes by that edge's shift.", "With r²SCAN, VASP also relaxed the states that are stable or nearly so in a larger supercell, of 115 atoms whose images lie 12.2 Å apart, and corrected them likewise. That changed their energies by +0.03 eV at +1. The results include those changes, while the structures are the first cell's. Any other charge takes the change of the nearest one that was repeated. Counting from the valence-band top, the first cell alone gave (+1/0) shallow, about 0.011 eV from the conduction-band bottom by a hydrogen-like model.", "The level (+1/0) is shallow: no deeper state of its electron was found by a search that began in PBEsol, and a hydrogen-like model with a calculated band mass of 1 free-electron masses binds it by roughly 0.011 eV.", "At a charge of +1, it has 4 O at 2.20 Å and 1 Pb at 2.52 Å.", "From its element at 0 K, whatever else that would form, it costs 1.66 eV less.", "O₂ is taken as no richer than at 1000 K and 1 bar, and all else is at 0 K.", "In such a compound of Pb and Ti, HSE06's gap may be too wide as well as too narrow, and the levels' depths err with it. The edges' error also passes into the formation energies of charged states, and of those with a shallow or localised carrier.", "The chemical potentials rest on energies at 0 K in r²SCAN, by our DFT code, of the elements, the host and any competing phases, each relaxed within its symmetry and searched for lower magnetic states in small cells. Those phases were picked from lists of known and predicted crystals by earlier calculations and learned potentials' estimates, so one may have been missed. Unmeasured cells that seem to be only the host with a little of the guest weren't counted."], "on HSE06": ["Our DFT code then relaxed the perfect cell and two of the defect's structures in HSE06, on the same lattice. The perfect cell's atoms moved by up to 0.04 Å, which gained 0.22 eV, and the defect's structures were given the same moves beforehand. The valence-band top and the gap of 3.12 eV are HSE06's by our DFT code for the crystal's own cell, whose atoms were relaxed likewise, but on a k-mesh and with its symmetry kept. That widened the gap by 0.06 eV.", "At each structure's end our DFT code searched for a lower electronic state, with the net spin free. The atoms were held in that search, so it can miss a state that is lower only once they have moved. For the states that count it found none more than 0.03 eV lower.", "With r²SCAN, VASP also relaxed the states that are stable or nearly so in a larger supercell, of 115 atoms whose images lie 12.2 Å apart, and corrected them likewise. That changed their energies by +0.03 eV at +1. HSE06 wasn't run in that cell, and its energies at those charges are given the same changes. Any other charge takes the change of the nearest one that was repeated.", "As the Fermi level rises through the gap, the defect's charge goes from +1 to 0. (+1/0) is shallow: no deeper state of its electron was found, and a hydrogen-like model with a calculated band mass of 1 free-electron masses binds it by roughly 0.011 eV. No negative state was found to be stable in the gap.", "Counting from the valence-band top, the study from r²SCAN's energies, in HSE06's gap of 3.06 eV on r²SCAN's structure, has (+1/0) shallow, about 0.011 eV from the conduction-band bottom by a hydrogen-like model.", "At a charge of +1, it has 4 O at 2.21 Å and 1 Pb at 2.53 Å.", "In HSE06 some of the charge is in a band at a charge of 0, so that state is left out.", "The defect's own relaxation in HSE06 gained 0.01 eV at +1.", "These further numbers aren't settled. A state at a charge of 0 isn't counted, since some of the charge is in a band. If it is counted, then by HSE06's own states, at +1 and 0, (+1/0) lies 0.22 eV below the conduction-band bottom. The energy of so spread an electron depends on the cell. At its one k-point, the perfect crystal's lowest empty level lies 0.01 eV above the conduction-band bottom, and the electron gains up to 0.16 eV by exchange with itself.", "A shallow level's depth isn't the hybrid's own, since the model takes the mass and permittivity that the study in r²SCAN used. In such a compound of Pb and Ti, HSE06's gap may be too wide as well as too narrow, and the levels' depths err with it."], "on DD-RSH-CAM": ["Our DFT code then relaxed the perfect cell and two of the defect's structures in DD-RSH-CAM, on the same lattice. The perfect cell's atoms moved by up to 0.05 Å, which gained 0.43 eV, and the defect's structures were given the same moves beforehand. The valence-band top and the gap of 3.86 eV are DD-RSH-CAM's by our DFT code for the crystal's own cell, whose atoms were relaxed likewise, but on a k-mesh and with its symmetry kept. That widened the gap by 0.10 eV. DD-RSH-CAM's share of exact exchange falls from 100% at short range to 17% at long range, which is the inverse of the crystal's electronic permittivity, and is half way between at 0.3 Å. Where a band edge is made of d levels whose shell isn't full, DD-RSH-CAM's gap can be far too wide: by 1 to 3 eV in the monoxides from MnO to NiO (Liu et al., 2020, J. Phys.: Condens. Matter 32, 015502). In our tests it is 0.7 eV too wide in TiO₂, whose shell is empty, and in LiCoO₂, whose cobalt has no moment, it is 6.5 eV where HSE06 gives 4.2.", "At each structure's end our DFT code searched for a lower electronic state, with the net spin free. The atoms were held in that search, so it can miss a state that is lower only once they have moved. For the states that count it found none more than 0.03 eV lower.", "With r²SCAN, VASP also relaxed the states that are stable or nearly so in a larger supercell, of 115 atoms whose images lie 12.2 Å apart, and corrected them likewise. That changed their energies by +0.03 eV at +1. DD-RSH-CAM wasn't run in that cell, and its energies at those charges are given the same changes. Any other charge takes the change of the nearest one that was repeated.", "As the Fermi level rises through the gap, the defect's charge goes from +1 to 0. (+1/0) is shallow: no deeper state of its electron was found, and a hydrogen-like model with a calculated band mass of 1 free-electron masses binds it by roughly 0.011 eV. No negative state was found to be stable in the gap.", "Counting from the valence-band top, the study from r²SCAN's energies, in HSE06's gap of 3.1 eV, has (+1/0) shallow, about 0.011 eV from the conduction-band bottom by a hydrogen-like model.", "At a charge of +1, it has 4 O at 2.20 Å and 1 Pb at 2.54 Å.", "In DD-RSH-CAM some of the charge is in a band at a charge of 0, so that state is left out.", "The defect's own relaxation in DD-RSH-CAM gained 0.02 eV at +1.", "These further numbers aren't settled. A state at a charge of 0 isn't counted, since some of the charge is in a band. If it is counted, then by DD-RSH-CAM's own states, at +1 and 0, (+1/0) lies 0.45 eV below the conduction-band bottom. The energy of so spread an electron depends on the cell. At its one k-point, the perfect crystal's lowest empty level lies 0.00 eV above the conduction-band bottom, and the electron gains up to 0.33 eV by exchange with itself.", "A shallow level's depth isn't the hybrid's own, since the model takes the mass and permittivity that the study in r²SCAN used."]}, "run_times": ["HSE06 single point, with a search for lower states, in our DFT code (60 atoms): 451 s on 8 vCPUs (Intel Xeon).", "HSE06 relaxation, with a search for lower states, in our DFT code, 3 runs (60 to 61 atoms): 306 to 1,073 s each on 8 vCPUs (AMD EPYC).", "HSE06 band edges of the host in our DFT code (5 atoms): 8 s on 16 vCPUs (AMD EPYC).", "HSE06 relaxation of the host's own cell in our DFT code (5 atoms): 46 s on 8 vCPUs (Intel Xeon).", "HSE06 band edges of the host in our DFT code (5 atoms): 23 s on 8 vCPUs (Intel Xeon).", "DD-RSH-CAM single point, with a search for lower states, in our DFT code (60 atoms): 396 s on 8 vCPUs (AMD EPYC).", "DD-RSH-CAM relaxation, with a search for lower states, in our DFT code, 3 runs (60 to 61 atoms): 291 to 2,310 s each on 8 vCPUs (AMD EPYC, Intel Xeon).", "DD-RSH-CAM band edges of the host in our DFT code (5 atoms): 13 s on 16 vCPUs (AMD EPYC).", "DD-RSH-CAM relaxation of the host's own cell in our DFT code (5 atoms): 74 s on 8 vCPUs (Intel Xeon).", "DD-RSH-CAM band edges of the host in our DFT code (5 atoms): 29 s on 8 vCPUs (AMD EPYC).", "HSE06 single point of a reference in our DFT code (1 atoms): 18 s on 8 vCPUs (AMD EPYC).", "r²SCAN single point, with a search for lower states, in our DFT code, 2 runs (60 to 61 atoms): 59 to 62 s each on 8 vCPUs (Intel Xeon).", "r²SCAN single point of a reference in our DFT code (1 atoms): 4 s on 8 vCPUs (AMD EPYC)."]}